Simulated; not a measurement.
{"formula": "AuTcBr6", "space_group": "C2/m", "property": "effective masses", "method": {"name": "r²SCAN+rVV10 without spin–orbit coupling or phonons, as the bare bands' conductivity masses, averaged over each edge's carriers at 300 K", "program": "The DFT code and BoltzTraP2 26.3.1", "known_error": "We have no test on magnets, whose masses depend strongly on the functional."}, "notes": ["A carrier's mass is the harmonic mean over directions.", "The distance to the next band is the least at one k-point, among the states within 0.1 eV of the edge.", "Spin–orbit coupling on its heavy atoms can change the masses markedly.", "The moments are held in their order, which a real crystal may have lost at 300 K. Another order, even of nearly the same energy, can halve or double a heavy mass.", "Values are capped at 50 mₑ. A heavier mass is only rough, and the interpolation's noise can make it far too light.", "The magnetic cell is 4 times as large as the crystal's primitive cell. That folds the bands, so the next band can be the same one, brought from another wavevector.", "The remaining notes are on the crystal's structure and ground state.", "Without a U, the gap in r²SCAN+rVV10 of a compound with moments on an open d shell can be several times too narrow.", "r²SCAN+rVV10 can choose the wrong magnetic order, or give one to a crystal that really has none."], "caution": "Some of these results are doubtful; see the notes after them.", "structure": {"cell": {"a": 6.777, "b": 10.919, "c": 7.313, "beta": 122.96}, "sites": [["Au", "2a", 0, 0, 0], ["Tc", "2c", 0, 0, 0.5], ["Br", "4i", 0.4342, 0, 0.7158], ["Br", "8j", -0.0023, 0.1647, 0.253]], "relaxed_in": "r²SCAN+rVV10", "starting_structure": "a calculated one from the Alexandria database"}, "values": {"electron_mass_mₑ": 1.6, "electron_masses_by_direction_mₑ": {"along c": 0.75, "along b": 2.1, "normal to the bc plane": "over 50"}, "electron_density_of_states_mass_mₑ": 5.7, "effective_density_of_conduction_states_at_300_K_per_cm3": 3.4e+20, "distance_to_the_next_conduction_band_of_its_spin_eV": 0.0, "hole_mass_mₑ": 2.0, "hole_masses_by_direction_mₑ": {"along b": 1.1, "at 11° from c": 1.8, "at 11° from the normal to the bc plane": 10}, "hole_density_of_states_mass_mₑ": 2.9, "effective_density_of_valence_states_at_300_K_per_cm3": 1.3e+20, "distance_to_the_next_valence_band_of_its_spin_eV": 0.01}, "ground_state": {"method": "r²SCAN+rVV10", "program": "dft", "energy_above_hull_meV_per_atom": 43, "magnetic_order": "antiferromagnetic"}, "notes_on_the_results": {"notes": ["Electrons: 0.75 mₑ along c, 2.06 along b and 140 normal to the bc plane, with a harmonic mean of 1.64. Their density-of-states mass, with all bands and valleys, is 5.73 mₑ. At the edge's own wavevector, the next band of its spin lies 0.02 eV higher. Among the states within 0.1 eV of the edge, that vertical distance falls to zero.", "The gap of these bands, 0.47 eV, is well under HSE06's, 1.24, so their edges may be other states than the real ones, or have other shapes.", "The remaining notes are on the crystal's structure and ground state.", "In its magnetic order, a distortion shifts atoms by up to 0.01 Å, which is averaged out in the structure that is given."]}, "run_times": {"this_property": ["r²SCAN+rVV10 single point with band energies, 9 runs (32 atoms, 48 k-points, spin-polarised): from 65 s (bands at 2 k-points) to 9.6 min (bands at 160 k-points) on 16 vCPUs, summing to 43 min.", "BoltzTraP2, band interpolation and Boltzmann transport (32 atoms, 16 bands, 419 irreducible k-points): 10 s on 4 vCPUs (Intel Xeon).", "Together these used 12 vCPU-hours."]}}